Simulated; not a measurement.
{"formula": "NaClO4", "space_group": "Pnma", "property": "relaxed structure and formation energy", "method": {"name": "r²SCAN", "program": "dft", "known_error": "On oxides and halides in our tests, it missed measured formation enthalpies by 0.07 eV per atom and volumes by 1% on average. Its competing phases and elements may have used any of our builds. Put on one zero, their energies agreed within 0.13 meV per atom in nine of ten, but about one magnetic run in fifty ended in another state."}, "notes": ["The hull is built from a list of measured and predicted phases of these elements, in the same method. Most of those were relaxed by a learned potential and then loosely by DFT, which in a few left the potential's cell as it was.", "A label such as O1 counts that element's sites, in the structure's order.", "The formation energy is relative to bcc Na, Cl₂ molecules and O₂ molecules.", "A real form can lie above another if it is made at high pressure or temperature. DFT can also misrank two forms, as r²SCAN puts rutile above anatase, and hcp Co above bcc.", "The gap in r²SCAN is typically 20 to 30% too narrow, by our tests."], "values": {"formation_energy_eV_per_atom": -0.635, "energy_above_hull_meV_per_atom": 83, "cohesive_energy_eV_per_atom": 2.92, "band_gap_eV": 6.44, "gap_is_direct": true, "least_direct_gap_eV": 6.44, "density_g_per_cm3": 2.67, "volume_Å3_per_atom": 12.71, "magnetic_order": "none", "dimensions_of_bonding": 3, "is_polar": false, "nearest_neighbours_Å": {"Cl–O": 1.44, "Na–O": 2.44}, "neighbours": {"Na": "8 O (6 at 2.44 to 2.53 and 2 at 3.04 Å) [2 more O at 3.26 Å]", "Cl": "4 O (1 at 1.44 and 3 at 1.45 Å)", "O1": "1 Cl at 1.45 Å and 3 Na (1 at 2.51 and 2 at 3.04 Å)", "O2": "1 Cl at 1.44 Å and 1 Na at 2.44 Å", "O3": "1 Cl at 1.45 Å and 2 Na at 2.51 and 2.53 Å"}, "shortest_distances_of_other_pairs_Å": {"Na–Cl": 3.35, "Na–Na": 3.93}, "lowest_mixture_of_other_formulas": [{"formula": "O2", "space_group": "C2/m", "share_of_atoms": 0.667, "formation_energy_eV_per_atom": -0.028, "structure_is_from": "the Materials Project"}, {"formula": "NaCl", "space_group": "Fm-3m", "share_of_atoms": 0.333, "formation_energy_eV_per_atom": -2.098, "structure_is_from": "the Materials Project"}], "energy_above_that_mixture_meV_per_atom": 83}, "measured": ["Measured on NaClO4 (Cmcm): cohesive energy 2.818 eV per atom.", "Measured on NaClO4 (orthorhombic, Cmcm): density 2.52 g/cm³.", "Measured on NaClO4 (orthorhombic, Cmcm): density 2.5357 g/cm³.", "Measured on NaClO4 (Cmcm): formation enthalpy -383.3 kJ/mol (298 K).", "Measured on NaClO4 (orthorhombic, Cmcm): formation enthalpy -92.18 kcal/mol (298 K).", "Measured on NaClO4 (Cmcm): formation enthalpy -383 kJ/mol, or -0.661 eV per atom (at 298 K, by solution calorimetry).", "Measured on NaClO4 (Cmcm): volume 13.58 Å³/atom (diffraction)."], "structure": {"cell": {"a": 7.759, "b": 5.467, "c": 7.193}, "sites": [["Na", "4c", 0.2064, 0.25, 0.2074], ["Cl", "4c", 0.0448, 0.25, 0.6765], ["O", "4c", 0.1945, 0.25, 0.5567], ["O", "4c", 0.3888, 0.25, 0.9319], ["O", "8d", 0.0486, 0.0329, 0.7931]], "relaxed_in": "r²SCAN", "before_relaxation": {"source": "a calculated one from the Materials Project", "space_group": "Pnma", "cell": {"a": 7.726, "b": 5.418, "c": 6.916}, "sites": [["Na", "4c", 0.1892, 0.25, 0.1799], ["Cl", "4c", 0.0566, 0.25, 0.678], ["O", "4c", 0.2026, 0.25, 0.5489], ["O", "4c", 0.3984, 0.25, 0.9293], ["O", "8d", 0.0636, 0.0325, 0.7989]]}}, "notes_on_the_results": {"notes": ["DFT reaches this structure both by itself and after a learned potential has taken the relaxation's first steps. No distortion of lower symmetry was looked for, except any that an order of spins or orbitals brings, so the crystal may be unstable against one.", "Through its 8 O, Na shares edges with 2 Na and 2 Cl, and corners with 6 Na and 4 Cl. Through its 4 O, Cl shares edges with 2 Na, and corners with 4 Na.", "Another structure of this formula, a measured one (COD 8103733) in space group Cmcm, lies 17 meV per atom below the crystal. That structure has a formation energy of −0.652 eV per atom and 13.2 Å³ per atom, and is listed with 12 atoms in its primitive cell. On its own mesh of k-points, that structure's gap is 6.6 eV in r²SCAN.", "The relaxed crystal is itself among the listed phases, one from the Materials Project, and the Materials Project or the COD lists a sample in its space group.", "No moments survive from a start with parallel spins.", "The band gap is direct, at Γ."]}, "run_times": {"relaxation_and_ground_state": ["The learned potential PET-MAD, first guess at the structure, which DFT may not use (24 atoms): 17 s on 4 vCPUs (Intel Xeon).", "r²SCAN single point, 3 runs (24 atoms): from 16 s (36 k-points, spin-polarised) to 22 s (128 k-points) on 4 vCPUs (AMD EPYC), summing to 56 s.", "r²SCAN relaxation (24 atoms, 36 k-points, 8 steps): 12 s on 16 vCPUs (AMD EPYC).", "r²SCAN relaxation (24 atoms, 24 k-points, 7 steps): 24 s on 4 vCPUs (AMD EPYC).", "r²SCAN single point with band energies (24 atoms, 36 k-points, bands at 72 k-points): 10 s on 16 vCPUs (AMD EPYC).", "r²SCAN single point with band energies (24 atoms, 36 k-points, bands at 9 k-points): 12 s on 4 vCPUs (AMD EPYC).", "Together these used 13 vCPU-minutes."]}}